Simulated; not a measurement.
{"formula": "Sr2MnZrS5", "space_group": "Cmc2_1", "property": "a calculation that gave no result", "of": {"calculation": "the electrons' response", "settings": {"functional": "hse06"}}, "method": {"name": "the electrons' response in HSE06, for the crystal as relaxed in r²SCAN", "program": "dft"}, "notes": ["The remaining notes are on the crystal's structure and ground state.", "r²SCAN can choose the wrong magnetic order, or give one to a crystal that really has none."], "caution": "The crystal's structure or ground state is in some doubt; see the notes after the results.", "structure": {"cell": {"a": 3.927, "b": 17.093, "c": 12.513}, "sites": [["Sr", "4a", 0, 0.102, 0], ["Sr", "4a", 0, 0.127, 0.3634], ["Mn", "4a", 0, 0.4418, 0.2301], ["Zr", "4a", 0, 0.2127, 0.6528], ["S", "4a", 0, 0.062, 0.6238], ["S", "4a", 0, 0.2803, 0.014], ["S", "4a", 0, 0.3033, 0.2914], ["S", "4a", 0, 0.3581, 0.6743], ["S", "4a", 0, 0.501, 0.3972]], "relaxed_in": "r²SCAN", "starting_structure": "a calculated one from the Alexandria database"}, "ground_state": {"method": "r²SCAN", "program": "dft", "energy_above_hull_meV_per_atom": 19, "magnetic_order": "antiferromagnetic"}, "notes_on_the_results": {"notes": ["It was stopped before it finished.", "The remaining notes are on the crystal's structure and ground state.", "Without a U, the gap in r²SCAN of a compound with moments on an open d shell can be several times too narrow."]}, "run_times": {"this_calculation": ["HSE06 single point (36 atoms, 12 k-points, spin-polarised): 2.4 min on 16 vCPUs (AMD EPYC).", "HSE06 DFPT permittivity and Born charges with their ground state, unfinished (36 atoms, 12 k-points, spin-polarised): 10 h on 32 vCPUs (AMD EPYC).", "Together these used 321 vCPU-hours."]}}